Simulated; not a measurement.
{"formula": "Ta2Fe3Pt", "space_group": "P6_3/mmc", "property": "plasma frequency and Fermi velocity", "method": {"name": "r²SCAN", "program": "The DFT code and BoltzTraP2 26.3.1", "known_error": "In our tests on 28 metals, its plasma frequencies missed the measured ones by 13% in the median and were mostly too high, most of all in the magnets Fe and FeSn, at 1.7 and 2.6 times the measured."}, "notes": ["BoltzTraP2 interpolated the bands from 5035 irreducible k-points. The sums over the Fermi surface are at 300 K, without spin–orbit coupling, averaged over magnetic domains. The plasma frequency is Drude's, unscreened. All electrons are taken to have one mean free path λ, which isn't calculated. Correlations that make electrons heavier are left out.", "These are the figures of the magnetic order that is given, and can change much with that order.", "The remaining notes are on the crystal's structure and ground state.", "r²SCAN puts the magnetic metals Cr, Fe and Co too low in energy beside many of their compounds, so one that has been made can seem unstable, most of all where that element is among its competing phases.", "r²SCAN can give a metal moments that are too large, or that the real one lacks, and can choose the wrong order."], "caution": "The crystal's structure or ground state is in some doubt; see the notes after the results.", "structure": {"cell": {"a": 4.911, "c": 8.202}, "sites": [["Ta", "4f", "1/3", "2/3", 0.0613], ["Fe", "6h", 0.8264, 0.6528, 0.25], ["Pt", "2a", 0, 0, 0]], "relaxed_in": "r²SCAN", "starting_structure": "a calculated one from the Alexandria database"}, "values": {"plasma_frequency_eV": 2.12, "rms_fermi_velocity_1e5_m_per_s": 1.58, "resistivity_times_mean_free_path_1e-16_ohm_m2": 18.8, "lowest_plasma_frequency_eV": 1.91, "highest_plasma_frequency_eV": 2.22, "resistivity_times_mean_free_path_along_best_axis_1e-16_ohm_m2": 17.2, "resistivity_times_mean_free_path_along_worst_axis_1e-16_ohm_m2": 23.1}, "ground_state": {"method": "r²SCAN", "program": "dft", "energy_above_hull_meV_per_atom": 57, "magnetic_order": "antiferromagnetic"}, "notes_on_the_results": {"notes": ["The plasma frequency is 2.22 eV in the ab plane and 1.91 along c, with a root mean square of 2.12. On their own k-mesh, these sums have 0.99 states per eV and atom at the Fermi level.", "The resistivity times λ is 17.2 × 10⁻¹⁶ Ω m² in the ab plane and 23.1 along c, with a harmonic mean of 18.8.", "The remaining notes are on the crystal's structure and ground state.", "In its magnetic order, a distortion strains the crystal by up to 0.5% and shifts atoms by up to 0.02 Å, which is averaged out in the structure that is given."]}, "run_times": {"this_property": ["r²SCAN single point with band energies, 41 runs (24 atoms, 240 k-points, spin-polarised): from 51 s (bands at 52 k-points) to 5.9 min (bands at 160 k-points) on 16 vCPUs, summing to 1.7 h.", "BoltzTraP2, band interpolation and Boltzmann transport, 5 runs (24 atoms): from 6 s (32 bands, 52 irreducible k-points) to 28 s (36 bands, 1,840 irreducible k-points) on 4 vCPUs (AMD EPYC), summing to 57 s.", "BoltzTraP2, band interpolation and Boltzmann transport (24 atoms, 36 bands, 5,035 irreducible k-points): 2.2 min on 32 vCPUs (AMD EPYC).", "Together these used 28 vCPU-hours."]}}